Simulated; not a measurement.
{"formula": "Na2CuMgF6", "space_group": "P2_1/c", "property": "a calculation that gave no result", "of": {"calculation": "magnetocrystalline anisotropy", "settings": {"functional": "r2SCAN", "self-consistent": false}}, "method": {"name": "magnetocrystalline anisotropy, for the crystal as relaxed in r²SCAN+U (U = 3 eV on Cu)", "program": "dft"}, "notes": ["The remaining notes are on the crystal's structure and ground state.", "In our tests on five chlorides and bromides, the gap in r²SCAN with a U was up to 1.5 eV too narrow. We have tested no fluoride, whose gap may be several eV too narrow.", "r²SCAN+U can choose the wrong magnetic order, or give one to a crystal that really has none."], "caution": "The crystal's structure or ground state is in some doubt; see the notes after the results.", "structure": {"cell": {"a": 5.397, "b": 5.598, "c": 9.163, "beta": 125.37}, "sites": [["Na", "4e", 0.2682, 0.0585, 0.753], ["Cu", "2a", 0, 0, 0], ["Mg", "2d", 0.5, 0, 0.5], ["F", "4e", 0.1445, 0.0331, 0.2436], ["F", "4e", 0.2571, 0.6919, 0.0536], ["F", "4e", 0.3623, 0.2059, 0.0504]], "relaxed_in": "r²SCAN+U (U = 3 eV on Cu)", "starting_structure": "a calculated one from the Alexandria database"}, "ground_state": {"method": "r²SCAN+U", "program": "dft", "energy_above_hull_meV_per_atom": 12, "magnetic_order": "antiferromagnetic", "kind_of_order_is_decided_in_this_method": false}, "notes_on_the_results": {"notes": ["The anisotropy is not settled, since second variation couldn't be solved, and self-consistent runs alone aren't made for an order of so low a symmetry. The finest k-mesh has 54 points, with a smearing of 0.05 eV.", "The remaining notes are on the crystal's structure and ground state.", "The magnetic order is undecided, since the lowest states are too close to rank with confidence.", "The gap depends on the order: in r²SCAN+U and on the same k-points, another state, with a net moment of 1.0 μB per formula unit, has a gap that is 0.09 eV narrower."]}, "run_times": {"this_calculation": ["r²SCAN single point with force-theorem magnetic anisotropy, stopped by an error (20 atoms, 54 k-points, spin-polarised): 47 s on 16 vCPUs (Intel Xeon).", "r²SCAN single point (20 atoms, 54 k-points, spin-polarised): 10 s on 16 vCPUs (AMD EPYC).", "pymatgen, Ewald sums of magnetic dipoles: 1 s on 4 vCPUs (AMD EPYC).", "Together these used 15 vCPU-minutes."]}}